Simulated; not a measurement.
{"formula": "Cs2SnAs2Te6", "space_group": "P-3", "property": "relaxed structure and formation energy", "method": {"name": "r²SCAN+rVV10", "program": "dft"}, "notes": ["A learned potential took the relaxation's first steps, and DFT finished it. No distortion of lower symmetry was looked for, except any that an order of spins or orbitals brings, so the crystal may be unstable against one.", "The values with spin–orbit coupling rest on a further run, with no atom moved. All the others leave it out.", "The hull is built from a list of measured and predicted phases of these elements, in the same method. Most of those were relaxed by a learned potential and then loosely by DFT, which in a few left the potential's cell as it was.", "Our list of phases has no other structure of this formula, so none was compared.", "Without spin–orbit coupling, a narrow gap in r²SCAN+rVV10 of a compound of Sb, Te, Hg or Tl can be too wide as well as too narrow."], "caution": "Some of these results are doubtful; see the notes after them.", "structure": {"cell": {"a": 7.769, "c": 8.241}, "sites": [["Cs", "2d", "1/3", "2/3", 0.3808], ["Sn", "1a", 0, 0, 0], ["As", "2d", "1/3", "2/3", 0.9279], ["Te", "6g", 0.1287, 0.332, 0.7711]], "relaxed_in": "r²SCAN+rVV10", "before_relaxation": {"source": "a guess, made by putting other elements into a structure that a learned potential had relaxed, and scaling its cell", "space_group": "P-3", "cell": {"a": 7.788, "c": 8.878}, "sites": [["Cs", "2d", "1/3", "2/3", 0.3907], ["Sn", "1a", 0, 0, 0], ["As", "2d", "1/3", "2/3", 0.9345], ["Te", "6g", 0.1264, 0.3364, 0.7881]]}}, "values": {"formation_energy_eV_per_atom": -0.451, "energy_above_hull_meV_per_atom": 49, "cohesive_energy_eV_per_atom": 2.83, "band_gap_eV": 0.5, "gap_is_direct": false, "least_direct_gap_eV": 0.63, "density_g_per_cm3": 5.01, "volume_Å3_per_atom": 39.16, "magnetic_order": "none", "formation_energy_with_spin_orbit_eV_per_atom": -0.451, "band_gap_with_spin_orbit_eV": 0.47, "least_direct_gap_with_spin_orbit_eV": 0.6, "dimensions_of_bonding": 3, "is_polar": false, "nearest_neighbours_Å": {"As–Te": 2.61, "Sn–Te": 2.94, "Cs–As": 3.73}, "neighbours": {"Cs": "1 As at 3.73 Å and 9 Te (3 at 3.81, 3 at 3.94 and 3 at 4.36 Å) [1 more As at 4.51 Å]", "Sn": "6 Te at 2.94 Å [SnTe₆ octahedron, angles 83 to 97°]", "As": "3 Te at 2.61 Å and 1 Cs at 3.73 Å", "Te": "1 As at 2.61 Å, 1 Sn at 2.94 Å (As–Te–Sn 109°) and 3 Cs (1 at 3.81, 1 at 3.94 and 1 at 4.36 Å)"}, "lowest_mixture_of_other_formulas": [{"formula": "Cs2SnTe5", "space_group": "I4/mcm", "share_of_atoms": 0.727, "formation_energy_eV_per_atom": -0.686, "structure_is_by_analogy": true}, {"formula": "As2Te3", "space_group": "C2/m", "share_of_atoms": 0.151, "formation_energy_eV_per_atom": -0.007, "structure_is_from": "the Materials Project"}, {"formula": "As", "share_of_atoms": 0.121}], "energy_above_that_mixture_meV_per_atom": 49}, "notes_on_the_results": {"notes": ["With a gap as narrow as this crystal's, r²SCAN+rVV10 can put the wrong valley lowest, as it does in Ge.", "The formation energy is relative to bcc Cs, grey Sn, grey As and trigonal Te.", "No moments survive from a start with parallel spins.", "The band gap is indirect, from a point near k = (0.01, 0.3, 0.12) to Γ. The least direct gap lies at a point near k = (0.07, 0.01, 0). Here k is in the reciprocal axes of the conventional cell."], "on_the_method": {"known_error": "On compounds with a large volume per atom in our tests, it missed measured formation enthalpies by 0.06 eV per atom and volumes by 1.7% on average. Its competing phases and elements may have used any of our builds. Put on one zero, their energies agreed within 0.13 meV per atom in nine of ten, but about one magnetic run in fifty ended in another state."}}, "run_times": {"relaxation_and_ground_state": ["The learned potential PET-MAD, first guess at the structure, which DFT may not use (11 atoms): 8 s on 4 vCPUs (Intel Xeon).", "r²SCAN+rVV10 single point, 2 runs (11 atoms): 19 s (36 k-points) and 34 s (3×3×3 k-mesh, spin-polarised) on 4 vCPUs (Intel Xeon).", "r²SCAN+rVV10 relaxation, 2 runs (11 atoms): 13 s (5×5×5 k-mesh, 2 steps) and 14 s (4×4×4 k-mesh, 8 steps) on 16 vCPUs (Intel Xeon).", "r²SCAN+rVV10 single point with band energies, 6 runs (11 atoms, 4×4×4 k-mesh): from 6 s (bands at 19 k-points) to 27 s (bands at 98 k-points) on 16 vCPUs (Intel Xeon), summing to 84 s.", "r²SCAN+rVV10+SOC single point with band energies (11 atoms, 36 k-points, bands at 12 k-points): 28 s on 16 vCPUs (Intel Xeon).", "Together these used 41 vCPU-minutes."]}}